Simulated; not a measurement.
{"formula": "RbBr", "space_group": "Fm-3m", "property": "an insulator's quasiparticle gap, as photoemission measures it", "method": {"name": "G₀W₀, starting from the crystal as relaxed in r²SCAN+rVV10", "program": "dft", "settings": {"start": "r²SCAN"}, "as_run": ["G₀W₀ from r²SCAN, by the DFT code, on the structure that r²SCAN+rVV10 relaxed in the DFT code, with the screening's full dependence on frequency and without spin–orbit coupling or phonons."], "by_quantity": ["band gap, least direct gap: G₀W₀ from r²SCAN"], "in_general": "One step of many-body perturbation theory corrects a starting functional's band edges for screened exchange and correlation. Excitons, phonons and spin–orbit coupling, which usually lower absorption edges, are left out. Started from r²SCAN it averaged 0.1 eV above 24 simple solids' measured gaps, and started from HSE06 0.3, scattering by 0.2. From r²SCAN, shallow filled d levels left gaps too narrow, by 1.4 eV in CuCl and 0.5 in ZnO, probably partly because our basis is incomplete. The DFT code calculates the quasiparticle levels. Our own scripts extrapolate them in plane waves and k-points, interpolate the corrections onto the crystal's denser bands, and for heavy atoms may estimate spin–orbit coupling from its effect in r²SCAN."}, "notes": ["G₀W₀ from r²SCAN, by the DFT code, on the structure that r²SCAN+rVV10 relaxed in the DFT code, with the screening's full dependence on frequency and without spin–orbit coupling or phonons."], "values": {"band_gap_by_G₀W₀_from_r²SCAN_in_eV": 7.41, "least_direct_gap_by_G₀W₀_from_r²SCAN_in_eV": 7.41, "excess_of_the_least_direct_gap_over_the_band_gap_by_G₀W₀_from_r²SCAN_in_eV": 0}, "structure": {"cell": {"a": 6.847}, "sites": [["Rb", "4a", 0, 0, 0], ["Br", "4b", 0.5, 0.5, 0.5]], "relaxed_in": "r²SCAN+rVV10", "starting_structure": "a measured one from the Crystallography Open Database"}, "notes_on_the_results": {"notes": ["Band gap by G₀W₀: 7.41 eV, direct, at Γ.", "In r²SCAN without rVV10, G₀W₀'s two edge states lie 4.98 eV apart. With bare exact exchange in place of r²SCAN's exchange and correlation they would lie 11.8 eV apart, so screening takes back 4.4 eV. The quasiparticles' weights Z are 0.82 at the top and 0.87 at the bottom.", "Convergence: 64 k-points, with the screening and the empty bands cut off at 100 eV, give an unconverged 7.07 eV. Extrapolating the mesh, from 27 and 64 points, changes that by −0.01 eV. Extrapolating the basis, by runs with harder PAW files and cutoffs of up to 400 eV on a coarser mesh, and by a remainder that is fitted to higher cutoffs in small cells, changes it by +0.35 eV. The numerical error is about ±0.06 eV, mostly from the basis.", "Spin–orbit coupling narrows r²SCAN's gap by 0.16 eV, and with its effect on each edge G₀W₀ would give about 7.25 eV."], "on_the_method": {"caveats": ["The numerical error is about ±0.06 eV, mostly from the basis."], "uncertainty_of_the_calculation": {"band gap": "0.06 eV"}}}, "run_times": {"this_calculation": ["G₀W₀@r²SCAN quasiparticle energies with their ground state, 6 runs (2 atoms): from 3 s (2×2×2 k-mesh, 190 bands, 100 eV screening cutoff) to 7.5 min (2×2×2 k-mesh, 1,471 bands, 400 eV screening cutoff) on 4 vCPUs (Intel Xeon), summing to 8.5 min.", "r²SCAN+rVV10 single point with band energies (2 atoms, 5×5×5 k-mesh, bands at 7 k-points): 2 s on 4 vCPUs (Intel Xeon).", "r²SCAN single point, 2 runs (2 atoms): 1 s (5×5×5 k-mesh) and 3 s (8×8×8 k-mesh) on 4 vCPUs (Intel Xeon).", "r²SCAN single point with band energies, 2 runs (2 atoms, 5×5×5 k-mesh): 1 s (bands at 2 k-points) and 2 s (bands at 47 k-points) on 4 vCPUs (Intel Xeon).", "r²SCAN+SOC single point with band energies (2 atoms, 5×5×5 k-mesh, with a search for the band edges over many further k-points): 4 s on 4 vCPUs (Intel Xeon).", "Together these used 35 vCPU-minutes."]}}